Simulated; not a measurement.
{"formula": "BaAuPuS3", "space_group": "Cmcm", "property": "effective masses", "method": {"name": "r²SCAN without spin–orbit coupling or phonons, as the bare bands' conductivity masses, averaged over each edge's carriers at 300 K", "program": "The DFT code and BoltzTraP2 26.3.1", "known_error": "We have no test on magnets or on bands as narrow as its electrons', whose masses depend strongly on the functional, and whose real carriers often hop as small polarons."}, "notes": ["A carrier's mass is the harmonic mean over directions.", "The distance to the next band is the least at one k-point, among the states within 0.1 eV of the edge.", "A density-of-states mass is that of one band with both spins which would hold as many carriers.", "The moments are held in their order, which a real crystal may have lost at 300 K. Another order, even of nearly the same energy, can halve or double a heavy mass.", "In reality an actinide's 5f bands are much changed by spin–orbit coupling and by correlation, which are left out, so the figures for any edge that is made of them are only a rough guide.", "Coordinates of k are in the reciprocal axes of the conventional cell.", "The remaining notes are on the crystal's structure and ground state.", "A partly filled 5f shell has several states in r²SCAN, and a calculation can end in one that is up to 0.1 eV per atom above the lowest, with another gap and another ranking of the magnetic orders.", "r²SCAN puts the filled 5f levels of plutonium too high and the empty ones too low, so the real gap may be much wider than r²SCAN's.", "The ground state's two gaps alone don't show whether spin–orbit coupling has inverted the bands.", "r²SCAN can choose the wrong magnetic order, or give one to a crystal that really has none."], "caution": "Some of these results are doubtful; see the notes after them.", "structure": {"cell": {"a": 4.158, "b": 13.761, "c": 10.475}, "sites": [["Ba", "4c", 0, 0.2537, 0.25], ["Au", "4c", 0, 0.539, 0.25], ["Pu", "4a", 0, 0, 0], ["S", "4c", 0, 0.9233, 0.25], ["S", "8f", 0, 0.3638, 0.5527]], "relaxed_in": "r²SCAN", "starting_structure": "a calculated one from the Alexandria database"}, "values": {"electron_mass_mₑ": 7.9, "electron_masses_by_direction_mₑ": {"along c": 4.5, "along a": 7.9, "along b": 30}, "electron_density_of_states_mass_mₑ": 8.8, "effective_density_of_conduction_states_at_300_K_per_cm3": 6.5e+20, "conduction_bottom_at": "near k = (0.45, 0, 0)", "distance_to_the_next_conduction_band_of_its_spin_eV": 0.0, "distance_to_the_conduction_bottom_of_the_other_spin_eV": 0.61, "hole_mass_mₑ": 1.2, "hole_masses_by_direction_mₑ": {"along c": 0.63, "along a": 1.4, "along b": 5.9}, "hole_density_of_states_mass_mₑ": 0.92, "effective_density_of_valence_states_at_300_K_per_cm3": 2.2e+19, "valence_top_at": "Γ", "distance_to_the_next_valence_band_of_its_spin_eV": 0.23, "distance_to_the_valence_top_of_the_other_spin_eV": 1.26}, "ground_state": {"method": "r²SCAN", "program": "dft", "energy_above_hull_meV_per_atom": 40, "magnetic_order": "ferromagnetic", "kind_of_order_is_decided_in_this_method": false}, "notes_on_the_results": {"notes": ["HSE06 puts the conduction bottom at zone-boundary point k = (0, 1, 0), so the electrons' masses may differ from these.", "The gap of these bands, 0.48 eV, is well under HSE06's, 1.76, so their edges may be other states than the real ones, or have other shapes.", "The remaining notes are on the crystal's structure and ground state.", "The ground state's moments on plutonium are the spins alone, without the orbital moments that spin–orbit coupling brings. The real moments on plutonium, and their order, may be quite different, or they may vanish.", "The magnetic order is undecided, since the lowest states are too close to rank with confidence.", "The magnetic order is in doubt, since the runs that ranked the orders may have filled the orbitals differently."]}, "run_times": {"this_property": ["r²SCAN single point with band energies, 7 runs (12 atoms, 144 k-points, spin-polarised): from 64 s (bands at 1 k-point) to 3.1 min (bands at 320 k-points) on 16 vCPUs (Intel Xeon), summing to 12 min.", "BoltzTraP2, band interpolation and Boltzmann transport (12 atoms, 11 bands, 683 irreducible k-points): 14 s on 4 vCPUs (AMD EPYC).", "Together these used 3.3 vCPU-hours."]}}